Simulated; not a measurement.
{"formula": "PtCrTe4", "space_group": "P2/m", "property": "magnetic moments under pressure", "method": {"name": "r²SCAN+rVV10, from cells of slightly less and more volume with the shape and atoms relaxed, at 0 K", "program": "dft", "known_error": "In our tests of r²SCAN on three strongly magnetic metals, the net moment's fall with pressure was within 12% of the measured one in two of them, but three times too small in YFe₂, and in 29 crystals whose d ln m/d ln V was 1 or more, another meta-GGA found no magnetic order in half, and typically differed by a factor of two in the rest."}, "notes": ["Its molecules, chains or layers are only weakly bound to one another, so the modulus, and any slope per GPa, is rough.", "The values leave out spin–orbit coupling.", "The remaining notes are on the crystal's structure and ground state.", "r²SCAN+rVV10 can give a metal moments that are too large, or that the real one lacks, and can choose the wrong order."], "values": {"log_moment_slope_with_log_volume": 0.35, "hydrostatic_bulk_modulus_GPa": 42.5}, "structure": {"cell": {"a": 5.598, "b": 4.005, "c": 6.867, "beta": 90.63}, "sites": [["Pt", "1a", 0, 0, 0], ["Cr", "1f", 0, 0.5, 0.5], ["Te", "2m", 0.2594, 0, 0.6679], ["Te", "2n", 0.2495, 0.5, 0.1653]], "relaxed_in": "r²SCAN+rVV10", "starting_structure": "a calculated one from the Alexandria database"}, "ground_state": {"method": "r²SCAN+rVV10", "program": "dft", "energy_above_hull_meV_per_atom": 10, "magnetic_order": "antiferromagnetic"}, "notes_on_the_results": {"notes": ["With 2% less and more volume (steps of 0.02 in ln V), and the shape and atoms relaxed, in the same magnetic order, the pressure changes by +0.92 and −0.78 GPa, which is a bulk modulus of 42.5 GPa. Each 1% of volume changes a by 0.73%, b by 0.17% and c by 0.10%, and the angles too.", "The integral of the spin density's size, which is 0.69 μB per atom, changes by −0.72% when squeezed and by +0.66% when stretched, so d ln m/d ln V is 0.35.", "The remaining notes are on the crystal's structure and ground state.", "Spin–orbit coupling takes the ground state's density of states at the Fermi level from 0.32 to 0.25 per eV per atom."]}, "run_times": {"this_property": ["r²SCAN+rVV10 relaxation in a fixed cell, 9 runs (12 atoms, 294 k-points, spin-polarised): from 32 s (3 steps) to 83 s (4 steps) on 16 vCPUs (AMD EPYC), summing to 9.2 min."]}}